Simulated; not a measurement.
{"defect": "a vacancy of N", "place": "4.1 Å into the amorphous Si₃N₄ from interface 2, GaN(1-100) under Si₃N₄", "stack": "Si₃N₄ on GaN(1-100)", "series": ["the N vacancy in a stack of Si₃N₄ on GaN(1-100), by its depth at interface 2, GaN(1-100) under Si₃N₄"], "model": "The clean cell has 298 atoms and is 12.7 × 10.4 Å in the plane. It repeats 13 Å of GaN and 11 Å of amorphous Si₃N₄, with no vacuum. In the plane the GaN has r²SCAN's lattice constant (a = 3.184 Å). The film is one small, fully bonded network of about 2.8 g/cm³, which stands in for the glass. 10% of its atoms are H, which its band edges and permittivity leave out. Each face has seven Ga–N and seven N–Si bonds to the film. In r²SCAN the highest filled level, which lies mostly on N in the film, is 0.8 eV over the channel's valence edge. One H bridges Ga and Si. The cell is one of 48 networks that were annealed by switching bonds under a model of springs, with 18 H atoms on chosen sorts of site. The learned potential PET-MAD relaxed the lowest, and r²SCAN chose among eight for a low energy, a clean gap, a small field in the channel and a usual density. The cell was aged until 47 anneals and pushes with PET-MAD proposed nothing that r²SCAN put 0.01 eV lower. r²SCAN then relaxed its atoms and its period. A real interface has many local structures, and this is only one.", "method": "Plane-wave PAW DFT in our DFT code, with waves that fade out about a cutoff of 510 eV and end at 561, the one k-point (¼, ¼, ¼) and 0.01 eV of Gaussian smearing. The meta-GGA r²SCAN and the screened hybrid HSE06 each relaxed all the atoms, at a fixed lattice. The learned potential PET-MAD, which knows no charge, relaxed 144 starts near this site and proposed 25 forms. Rough neutral single points, and then the relaxed states' orbitals, suggested which charges could be stable with the Fermi level between about 0.7 and 4.8 eV on HSE06's scale below. No charge past ±4 was tried, nor past ±2 in a cell that differs from the clean one only by an O atom or an added H. r²SCAN relaxed the likeliest forms, and some that were built by rule, with the charge +3, +2, +1, 0 or −1. In each charge that it held, it also relaxed any new form among the lowest two that another learned potential found from those forms and 32 or more distortions. That search had two rounds, whose starts and forms are counted together, repeats included. The second had more and other distortions, and handed up to twice as many forms to r²SCAN. HSE06 relaxed the lowest of them and further starts, with the charge +2, +1, 0 or −1. Each charge's lowest state was then solved again, in every functional, with a free spin and a search for lower electronic states. A charge counts only if it stays at the defect. Its periodic images are removed by this study's own solution of Komsa and Pasquarello's model, with a Gaussian charge and a fitted dipole between layers of calculated permittivity, lined up at the far atoms. As a check, HSE06 relaxed each state again in a cell of twice the area, without that search. A layer's band edges are calculated apart, in the same functional on a k-mesh, and lined up by the potential at its inner atoms. They are the bulk material's, and lack a thin layer's confinement, though a monolayer's are those of the lone sheet. A crystal's have r²SCAN's shift from spin–orbit coupling, which nothing else has, and a glass's lie in the tails of its bands. No energy has vibrations or temperature.", "known_errors": "Against 10 measured levels of dangling bonds at Si and SiC under SiO₂, HSE06 was 0.58 eV off on average (28% of the gap). That failed our check, as it did no better between like cases than predicting no change. On Si its +1/0 levels were on average 0.31 eV too low (28%), and its 0/−1 levels 0.13 eV too high (12%). On SiC those of a C adatom over a second-layer C, which may not be the measured centre, were 2.01 eV too high (62%). On the hollow site, which was tried afterwards, its +1/0 level was 0.43 eV too low (13%), and its 0/−1 level 0.92 eV too high (28%). Against 46 measured levels of main-group defects in bulk crystals, placed in the middle of such stacks' channels, HSE06 gave a value for 43, and was 0.13 eV off on average (7% of the gap). That missed our marks, but beat predicting no change between like cases. Against 24 measured levels of transition metals placed likewise, HSE06 was 0.18 eV off on average (13% of the gap). That passed our check. Against 9 measured levels in insulators, which are less surely assigned, HSE06 gave a value for 7, and was 0.54 eV off on average (8% of the insulator's calculated gap), mostly too low. That missed our marks, but beat predicting no change between like cases. Against 36 measured valence offsets at insulators, HSE06 was 0.73 eV off on average (36% of their size), mostly too low. That missed our marks, but beat predicting no change between like cases. HSE06's isotropic hyperfine couplings were a median of 22% from 9 measured ones. That missed our marks, but beat predicting no change between like cases. At the nitride's K centre (a dangling bond on Si with three N behind it), HSE06 had the neutral's spin on that Si, as measured, at 6 of 6 sites, and the measured negative U at 2 of 6 sites (with no value at 1). The mean of its two levels was 1.22 eV too low (27% of the gap). This is no independent check. A 4×4 k-mesh moved r²SCAN's formation energies of seven defects by up to 0.03 eV (about 1%) in a stack on Si that is 12 Å wide, and a Si vacancy's by 0.18 eV (about 5%) in one of 11 Å. The search for forms had one round unless the method says two, and it can miss a lower one, above all in a glass. After one round, a harder search put some charge over 0.1 eV lower in r²SCAN in 18 of 70 random defects, by 0.55 eV on average (19% of those formation energies) and up to 1.3. After two, a third round did so in 8 of 50 others, by 0.47 eV on average (23% of those formation energies) and up to 1.0. A state with fewer than two unpaired electrons had our DFT code's light search for lower electronic states, and its standard one lowered none of 180 such states. In 139 defects, VASP's r²SCAN levels on the same structures differed by 0.02 eV on average (0.8% of the first layer's HSE06 gap).", "notes": ["The defect may have further levels in its own layer's wider gap, since a charge whose orbital lies in the bands of GaN can't be kept on it here.", "In HSE06 the valence band of amorphous Si₃N₄ reaches into the gap of GaN, to 0.94 eV, so a level or a Fermi level under that lies in that band.", "At a level outside the gap of GaN, one of the two charges would in time give its carrier to those bands. It stays at the defect here, since this thin cell's gap is wider or its own atoms hold it."], "conventions": "Edges, levels and orbitals count from each functional's own valence edge of GaN, where that layer comes nearest to the defect. A formation energy has the Fermi level there, and exchanges atoms with N₂ molecules. Atoms keep their numbers in the clean stack. The near atoms' places count from the defect's centre, with z across the layers. Each is at its periodic image nearest that, so a bond may cross the cell's edge. An IAO charge is an atom's charge in our DFT code's intrinsic atomic orbitals. A distortion includes any shift of whole layers against each other, which so small a cell can exaggerate.", "the_site_in_the_clean_stack_in_HSE06": {"atoms": [{"atom": "N286", "bonds_angstrom": ["Si 1.752", "Si 1.779", "Si 1.811"], "bond_angles_degrees": [109.6, 116.4, 123.1], "iao_charge": -1.08}], "distances_between_its_neighbours_angstrom": [2.89, 3.05, 3.13]}, "band_edges_eV": {"HSE06": {"GaN": {"valence": 0.0, "conduction": 3.21}, "amorphous Si₃N₄": {"valence": 0.94, "conduction": 5.38}}, "HISS": {"GaN": {"valence": 0.0, "conduction": 4.06}, "amorphous Si₃N₄": {"valence": 0.88, "conduction": 6.16}}, "TASK": {"GaN": {"valence": 0.0, "conduction": 3.11}, "amorphous Si₃N₄": {"valence": 1.02, "conduction": 5.53}}, "r²SCAN": {"GaN": {"valence": 0.0, "conduction": 2.36}, "amorphous Si₃N₄": {"valence": 1.0, "conduction": 4.55}}, "G₀W₀ from HSE06, in the bulk crystal, on HSE06's scale, with no like correction to the defect's levels": {"known_error": "G₀W₀'s edges aren't shown to be better than the hybrids'. It has no vertex terms or vibrations, its gap of Si is 1.41 eV, or 26% over the 1.12 measured at room temperature, and a start from r²SCAN made seven crystals' gaps 6 to 15% narrower.", "GaN": {"valence": -0.8, "conduction": 3.11}}}, "lowest held charges as the Fermi level rises through the gap of GaN": {"HSE06": ["+1"], "HISS": ["+1"], "TASK": ["+1"], "r²SCAN": ["+1"]}, "charge_transition_levels": [{"charges": "+1/0", "eV": {"HSE06": 3.88, "HISS": 4.23, "TASK": 3.58, "r²SCAN": 3.25}, "against GaN": {"over the conduction edge": ["HSE06", "HISS", "TASK", "r²SCAN"]}, "in_HSE06": {"both_charges_can_be_the_lowest": false, "mass_weighted_distortion_angstrom_root_u": 6.4, "note": "The two charges differ in their bonds, so the distortion and any relaxation energy include that rebonding, which may have a barrier.", "from the edges of GaN, eV": {"over_valence": 3.88, "under_conduction": -0.67}, "from the edges of amorphous Si₃N₄, eV": {"over_valence": 2.94, "under_conduction": 1.51}, "at the fixed atoms of charge 0": {"vertical_level_eV": 2.13, "relaxation_energy_eV": 1.75}, "eV in a cell of twice the area": 3.83}}, {"charges": "+1/−1", "eV": {"HSE06": 3.81, "HISS": 4.25, "TASK": 3.48, "r²SCAN": 3.24}, "against GaN": {"over the conduction edge": ["HSE06", "HISS", "TASK", "r²SCAN"]}, "in_HSE06": {"both_charges_can_be_the_lowest": true, "mass_weighted_distortion_angstrom_root_u": 8.5, "note": "The two charges differ in their bonds, so the distortion and any relaxation energy include that rebonding, which may have a barrier.", "from the edges of GaN, eV": {"over_valence": 3.81, "under_conduction": -0.6}, "from the edges of amorphous Si₃N₄, eV": {"over_valence": 2.87, "under_conduction": 1.57}, "eV in a cell of twice the area": 3.81}}, {"charges": "0/−1", "eV": {"HSE06": 3.75, "HISS": 4.26, "TASK": 3.38, "r²SCAN": 3.22}, "against GaN": {"over the conduction edge": ["HSE06", "HISS", "TASK", "r²SCAN"]}, "in_HSE06": {"both_charges_can_be_the_lowest": false, "mass_weighted_distortion_angstrom_root_u": 5.0, "note": "The two charges differ in their bonds, so the distortion and any relaxation energy include that rebonding, which may have a barrier.", "from the edges of GaN, eV": {"over_valence": 3.75, "under_conduction": -0.54}, "from the edges of amorphous Si₃N₄, eV": {"over_valence": 2.81, "under_conduction": 1.64}, "at the fixed atoms of charge −1": {"vertical_level_eV": 1.73, "relaxation_energy_eV": 2.02}, "eV in a cell of twice the area": 3.79}}], "U = E(q+1) + E(q−1) − 2E(q), in eV, by q": {"0": {"HSE06": -0.13, "HISS": 0.04, "TASK": -0.21, "r²SCAN": -0.03}}, "charge_states": [{"charge": "+1", "formation_energy_eV": {"HSE06": 0.34, "HISS": 0.34, "r²SCAN": 1.04}, "in_HSE06": {"net_spin_moment_mu_B": 0, "atoms": [{"atom": "Si240", "bonds_angstrom": {"N244": 1.701, "N243": 1.715, "N261": 1.754, "Si223": 2.469}, "bond_angles_degrees": [85.7, 95.4, 101.5, 106.6, 123.3, 136.6], "iao_charge": 1.13, "iao_charge_in_the_clean_stack": 1.48}, {"atom": "Si223", "bonds_angstrom": {"N181": 1.701, "N292": 1.765, "N280": 1.784, "Si240": 2.469}, "bond_angles_degrees": [91.3, 97.5, 101.0, 105.5, 118.6, 144.2], "iao_charge": 1.07, "iao_charge_in_the_clean_stack": 1.47}, {"atom": "Si229", "bonds_angstrom": {"N251": 1.722, "N264": 1.737, "N289": 1.742, "N183": 2.032}, "bond_angles_degrees": [97.8, 103.1, 106.0, 106.5, 115.6, 126.4], "iao_charge": 1.45, "iao_charge_in_the_clean_stack": 1.44}], "distances_across_the_defect_angstrom": {"Si240–Si223": 2.47, "Si223–Si229": 4.26, "Si240–Si229": 4.42}, "new_bonds_angstrom": {"N183–Si229": 2.03, "Si223–Si240": 2.47}, "largest_move_of_a_host_atom_angstrom": {"within 5 Å": 1.33, "beyond": 0.45}, "localised_orbitals": [{"eV": 0.83, "spin": "both", "filling": 1.0, "share_on_the_near_atoms": 0.58, "largest_shares": {"N181": 0.12, "Si223": 0.12, "N244": 0.11, "Si240": 0.11}}], "included_correction_for_periodic_images_eV": 0.04, "near_atoms_angstrom": {"Si240": [0.68, -1.16, 0.95], "Si223": [-0.37, 1.06, 1.25], "N181": [1.11, 1.84, 0.96], "N261": [1.34, -2.09, -0.38], "N280": [-1.52, 2.22, 0.53], "N243": [2.31, -1.0, 1.48], "N289": [0.97, -0.69, -2.7], "N244": [-0.05, -1.87, 2.32], "H182": [1.02, 2.75, 0.53], "N264": [-0.94, 1.73, -2.27], "H166": [-1.14, -1.03, -2.71], "Si229": [0.48, 0.97, -2.92], "N292": [-0.9, 0.84, 2.92], "Si218": [0.91, -2.42, -1.99], "Si208": [-1.0, 3.02, -0.95], "Si219": [-1.22, -0.85, 3.1], "N251": [1.98, 1.71, -2.49], "N183": [0.27, 1.23, -4.92]}}, "change of HSE06's formation energy in a cell of twice the area, eV": 0.04, "higher_forms_without_the_electronic_search": {"r²SCAN": [{"eV_higher": 0.03, "net_spin_moment_mu_B": 0, "new_bonds_angstrom": {"N183–Si229": 2.03, "Si223–Si240": 2.5}}]}}, {"charge": "0", "formation_energy_eV": {"HSE06": 4.22, "HISS": 4.57, "r²SCAN": 4.29}, "in_HSE06": {"net_spin_moment_mu_B": 1, "atoms": [{"atom": "Si240", "bonds_angstrom": {"N244": 1.703, "N243": 1.714, "N261": 1.762, "Si223": 2.492}, "bond_angles_degrees": [85.5, 95.0, 102.9, 105.5, 119.8, 140.6], "iao_charge": 1.11, "iao_charge_in_the_clean_stack": 1.48}, {"atom": "Si223", "bonds_angstrom": {"N181": 1.698, "N292": 1.775, "N280": 1.784, "Si240": 2.492}, "bond_angles_degrees": [93.5, 97.1, 101.5, 104.1, 114.5, 145.8], "iao_charge": 1.05, "iao_charge_in_the_clean_stack": 1.47}, {"atom": "Si229", "bonds_angstrom": {"N251": 1.747, "N289": 1.753, "N264": 1.789}, "bond_angles_degrees": [97.9, 113.7, 128.8], "iao_charge": 1.06, "iao_charge_in_the_clean_stack": 1.44}], "distances_across_the_defect_angstrom": {"Si240–Si223": 2.49, "Si223–Si229": 3.27, "Si240–Si229": 3.48}, "new_bonds_angstrom": {"Si223–Si240": 2.49}, "largest_move_of_a_host_atom_angstrom": {"within 5 Å": 0.31, "beyond": 0.14}, "hirshfeld_spins": {"Si229": 0.45, "N264": 0.1, "Si223": 0.08}, "hyperfine_couplings_MHz": [{"atom": "Si229", "isotope": "Si-29", "isotropic": -688.2, "principal_values": [-795.6, -635.7, -633.4]}, {"atom": "Si223", "isotope": "Si-29", "isotropic": -60.5, "principal_values": [-69.3, -57.2, -55.0]}, {"atom": "N264", "isotope": "N-14", "isotropic": 37.5, "principal_values": [32.1, 32.4, 48.0]}, {"atom": "N251", "isotope": "N-14", "isotropic": 20.3, "principal_values": [18.3, 18.4, 24.1]}], "localised_orbitals": [{"eV": 0.98, "spin": "down", "filling": 1.0, "share_on_the_near_atoms": 0.57, "largest_shares": {"N181": 0.14, "Si223": 0.11, "Si240": 0.1, "N244": 0.1}}, {"eV": 2.5, "spin": "up", "filling": 1.0, "share_on_the_near_atoms": 0.87, "largest_shares": {"Si229": 0.39, "N264": 0.11, "N289": 0.08, "Si223": 0.07}}, {"eV": 4.69, "spin": "down", "filling": 0.0, "share_on_the_near_atoms": 0.42, "largest_shares": {"Si229": 0.17, "Si223": 0.05, "N264": 0.04, "Si240": 0.03}}, {"eV": 4.77, "spin": "down", "filling": 0.0, "share_on_the_near_atoms": 0.39, "largest_shares": {"Si229": 0.16, "Si223": 0.04, "N264": 0.04, "Si240": 0.03}}], "included_correction_for_periodic_images_eV": 0.0, "near_atoms_angstrom": {"Si223": [-0.36, 1.05, 1.26], "Si240": [0.71, -1.18, 0.98], "Si229": [0.52, 0.78, -1.88], "N181": [1.11, 1.89, 1.09], "N261": [1.39, -2.22, -0.27], "N280": [-1.52, 2.22, 0.58], "N289": [0.98, -0.79, -2.52], "N243": [2.34, -0.98, 1.49], "N264": [-0.97, 1.72, -2.19], "H182": [1.03, 2.74, 0.55], "N244": [-0.03, -1.88, 2.34], "H166": [-1.13, -1.03, -2.74], "N292": [-0.89, 0.83, 2.94], "Si218": [0.97, -2.51, -1.89], "Si208": [-1.03, 3.01, -0.92], "Si219": [-1.2, -0.85, 3.11], "N251": [1.99, 1.64, -2.28]}}, "change of HSE06's formation energy in a cell of twice the area, eV": -0.01}, {"charge": "−1", "formation_energy_eV": {"HSE06": 7.97, "HISS": 8.83, "r²SCAN": 7.52}, "in_HSE06": {"net_spin_moment_mu_B": 0, "atoms": [{"atom": "Si240", "bonds_angstrom": {"N244": 1.68, "N243": 1.704, "N261": 1.762, "Si223": 2.418}, "bond_angles_degrees": [85.9, 105.5, 106.7, 107.6, 122.3, 123.1], "iao_charge": 1.17, "iao_charge_in_the_clean_stack": 1.48}, {"atom": "Si223", "bonds_angstrom": {"N181": 1.706, "N280": 1.823, "Si229": 2.401, "Si240": 2.418}, "bond_angles_degrees": [94.2, 98.5, 99.3, 99.6, 103.3, 151.8], "iao_charge": 0.68, "iao_charge_in_the_clean_stack": 1.47}, {"atom": "Si229", "bonds_angstrom": {"N251": 1.777, "N289": 1.779, "N264": 1.797, "Si223": 2.401}, "bond_angles_degrees": [94.2, 94.4, 112.4, 115.1, 115.2, 127.0], "iao_charge": 1.04, "iao_charge_in_the_clean_stack": 1.44}, {"atom": "N292", "bonds_angstrom": {"Si219": 1.657, "Ga13": 1.879}, "bond_angles_degrees": [118.3], "iao_charge": -1.05, "iao_charge_in_the_clean_stack": -1.02}], "distances_across_the_defect_angstrom": {"Si223–Si229": 2.4, "Si240–Si223": 2.42, "Si240–Si229": 3.53}, "new_bonds_angstrom": {"Si223–Si229": 2.4, "Si223–Si240": 2.42}, "broken_bonds_angstrom": {"Si223–N292": 2.66}, "largest_move_of_a_host_atom_angstrom": {"within 5 Å": 0.8, "beyond": 0.2}, "localised_orbitals": [{"eV": 2.06, "spin": "both", "filling": 1.0, "share_on_the_near_atoms": 0.84, "largest_shares": {"Si223": 0.18, "Si229": 0.17, "N264": 0.12, "Si240": 0.08}}], "included_correction_for_periodic_images_eV": 0.07, "near_atoms_angstrom": {"Si223": [-0.13, 0.95, 0.53], "Si240": [0.76, -1.24, 1.02], "Si229": [0.44, 0.85, -1.8], "N181": [1.18, 1.88, 1.09], "N280": [-1.5, 2.15, 0.46], "N289": [0.94, -0.75, -2.39], "N261": [1.43, -2.29, -0.23], "N244": [-0.06, -1.83, 2.37], "N243": [2.37, -1.02, 1.52], "H182": [1.16, 2.77, 0.59], "N264": [-1.0, 1.79, -2.33], "H166": [-1.15, -1.0, -2.77], "Si218": [0.96, -2.49, -1.85], "N292": [-1.05, 0.89, 3.03], "Si208": [-1.07, 3.03, -0.99], "N251": [1.96, 1.65, -2.24], "Si219": [-1.23, -0.76, 3.11], "Ga13": [-0.86, 1.85, 4.63]}}, "change of HSE06's formation energy in a cell of twice the area, eV": 0.04}], "to_add_to_HSE06's_formation_energies_eV": {"with N from amorphous Si₃N₄ that is in equilibrium with the element Si": -1.57}, "charges_tried_and_not_held": {"HSE06": {"+2": "the charge or a change of bonds went elsewhere in the stack"}, "r²SCAN": {"+3": "the charge or a change of bonds went elsewhere in the stack", "+2": "the charge or a change of bonds went elsewhere in the stack"}}, "agreement_of_the_functionals": {"formation_energies_of_one_sign": "3 of 3"}, "levels_in_a_second_code_eV": {"about": "Single points in VASP 6.6.1, at 600 eV in r²SCAN and 450 eV in HSE06, on the same structures, in the lowest of the spins tried and with no test of where the charge lies, with the same correction, and lined up with our DFT code's band edges by the middle of the clean cell's gap.", "r²SCAN": {"+1/0": 3.26, "+1/−1": 3.25, "0/−1": 3.24}}, "run_times": ["r²SCAN relaxation in our DFT code (298 atoms): 88 s on 16 vCPUs (AMD EPYC).", "search of the defect's forms with the learned potential PET-MAD, 2 runs (297 atoms): 660 to 2,095 s each on 16 vCPUs (AMD EPYC, Intel Xeon).", "r²SCAN single point with a search for lower states in our DFT code (298 atoms): 146 s on 16 vCPUs (AMD EPYC).", "r²SCAN rough single points on the proposed forms in our DFT code, 7 runs (297 atoms): 102 to 222 s each on 16 vCPUs (AMD EPYC 9755, Intel Xeon 6975P-C, Intel Xeon Platinum 8488C).", "r²SCAN relaxation in our DFT code, 23 runs (297 to 298 atoms): 12 to 37 s each on one H100.", "relaxations with a learned potential, and not DFT, 6 runs (297 atoms): 9 to 25 s each on one shared H100.", "r²SCAN single point with a search for lower states in our DFT code, 3 runs (297 atoms): 13 to 17 s each on one H100.", "HSE06 relaxation in our DFT code (298 atoms): 22 s on one H200.", "HSE06 single point with a search for lower states in our DFT code (298 atoms): 43 s on one H200.", "HSE06 relaxation in our DFT code, 7 runs (297 to 595 atoms): 18 to 100 s each on one H100.", "HSE06 single point with a search for lower states in our DFT code, 5 runs (297 atoms): 40 to 57 s each on one H100.", "HISS single point with a search for lower states in our DFT code, 3 runs (297 atoms): 56 to 69 s each on one H100.", "HISS single point with a search for lower states in our DFT code (298 atoms): 59 s on one H200.", "TASK single point with a search for lower states in our DFT code, 3 runs (297 atoms): 13 to 17 s each on one H100.", "TASK single point with a search for lower states in our DFT code (298 atoms): 153 s on 16 vCPUs (AMD EPYC).", "HSE06 relaxation in our DFT code (596 atoms): 509 s on 60 vCPUs (AMD EPYC)."]}